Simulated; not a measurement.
{"formula": "FeRu5Al4", "space_group": "P4/mmm", "property": "electric field gradients and quadrupole couplings", "method": {"name": "r²SCAN", "program": "dft", "known_error": "In our tests on 74 crystals, none a known magnet or with a U, 83 quadrupole couplings lay typically 10% from the measured ones, but small ones can be far off, and in four salts with nearly degenerate d orbitals Fe's Mössbauer splittings were mostly 1.6 to 3 times too large."}, "notes": ["The gradients are for atoms at rest. Vzz is the tensor's principal value of largest size. A coupling is the size of eQVzz/h, for the isotope's tabulated quadrupole moment Q (Stone, IAEA, INDC(NDS)-0833, 2021). A site's number counts its element's sites in the structure's order.", "The gradients are those of the magnetic state, whose order, uneven filling of the orbitals or slight distortion can give a site a gradient or an asymmetry that the structure's symmetry forbids. Where it makes a site's atoms differ, the largest is given. An NQR line leaves out the hyperfine field of that order, which would split it.", "The remaining notes are on the crystal's structure and ground state.", "r²SCAN puts the magnetic metals Cr, Fe and Co too low in energy beside many of their compounds, so one that has been made can seem unstable, most of all where that element is among its competing phases.", "r²SCAN can give a metal moments that are too large, or that the real one lacks, and can choose the wrong order."], "caution": "Some of these results are doubtful; see the notes after them.", "values": {"sites": {"Fe": {"Vzz_1e21_V_per_m2": -0.51, "asymmetry": 0.95}, "Ru1": {"Vzz_1e21_V_per_m2": null}, "Ru2": {"Vzz_1e21_V_per_m2": -2.34, "asymmetry": 0.38, "isotope": "101Ru", "quadrupole_coupling_size_MHz": 26.0, "highest_NQR_line_MHz": 7.6}, "Ru3": {"Vzz_1e21_V_per_m2": 0.61, "asymmetry": 0.12, "isotope": "101Ru", "quadrupole_coupling_size_MHz": 6.81, "highest_NQR_line_MHz": 2.04}, "Al1": {"Vzz_1e21_V_per_m2": -0.21, "asymmetry": 0.04, "Vzz_axis": "at 48° to its shortest bond (to Ru)", "isotope": "27Al", "quadrupole_coupling_size_MHz": 0.745, "highest_NQR_line_MHz": 0.223}, "Al2": {"Vzz_1e21_V_per_m2": 0.02}}}, "structure": {"cell": {"a": 2.973, "c": 14.917}, "sites": [["Fe", "1a", 0, 0, 0], ["Ru", "1d", 0.5, 0.5, 0.5], ["Ru", "2h", 0.5, 0.5, 0.0976], ["Ru", "2h", 0.5, 0.5, 0.2994], ["Al", "2g", 0, 0, 0.2014], ["Al", "2g", 0, 0, 0.4]], "relaxed_in": "r²SCAN", "starting_structure": "a calculated one from the Alexandria database"}, "ground_state": {"method": "r²SCAN", "program": "dft", "energy_above_hull_meV_per_atom": 25, "magnetic_order": "antiferromagnetic"}, "notes_on_the_results": {"notes": ["In 10²¹ V/m², Vzz comes out as −0.22 (asymmetry 0.33) at Ru1. That isn't given as a value, since it changes much with the k-points.", "At Al2, a coarser mesh of k-points changes the gradient by 135%.", "By Löwdin's projections, Al1's p orbital along the axis of Vzz holds 0.77 electrons, and the two across it 0.72 each on average; Al2's p orbital along the axis of Vzz holds 0.71 electrons, and the two across it 0.71 each on average. These counts move charge from anions to cations, so they compare only between sites with like neighbours, and to about 0.03 electron. In our tests an imbalance of under 0.2 electron followed the gradient poorly.", "At Fe, Ru2 and Ru3, a coarser mesh of k-points may change the gradient by up to a quarter, or by 0.04 × 10²¹ V/m² where it is small.", "At Al2 the asymmetry comes out as 0.43, with Vzz at 34° to its shortest bond (to Ru), and 27Al's coupling and highest NQR line as 0.079 and 0.023 MHz. Only Vzz is given as a value, and it shows only that the gradient is near zero, since in a metal so small a one may be mostly the k-mesh's noise.", "Where the asymmetry is near 1, Vzz's sign and axis say little."]}, "run_times": {"this_property": ["r²SCAN single point with electric field gradients, 2 runs (40 atoms, spin-polarised): 57 s (112 k-points) and 92 s (198 k-points) on 16 vCPUs (AMD EPYC).", "r²SCAN single point (40 atoms, 180 k-points, spin-polarised): 1.8 min on 16 vCPUs (AMD EPYC).", "Together these used 68 vCPU-minutes."]}}